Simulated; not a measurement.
{"formula": "ZnWO4", "space_group": "P2/c", "property": "sound speeds, the Debye temperature, and rough estimates of the thermal conductivity", "method": {"name": "Christoffel's equation for sound, starting from the crystal as relaxed in vdW-DF2", "program": "VASP 6.6.1", "run_in": "vdW-DF2", "by_quantity": ["Debye temperature, longitudinal speed of sound, transverse speed of sound: vdW-DF2, from the elastic constants"], "in_general": "The elastic constants, from strained cells in the ground state's own method, give the speeds and the Debye temperature. Cahill's model gives the conductivity of a glass, and Slack's formula a rough one for the crystal, with no scattering calculated and the anharmonicity guessed from Poisson's ratio. In our test on 51 measured crystals, with r²SCAN's elastic constants, Slack's was typically off by a factor of 2.6, either way. The ground state's own program gives the stresses. Our own scripts fit the elastic constants to them, and apply the published formulas."}, "structure": {"cell": {"a": 4.794, "b": 5.927, "c": 5.046, "beta": 90.74}, "sites": [["Zn", "2e", 0, 0.1855, 0.25], ["W", "2f", 0.5, 0.6826, 0.25], ["O", "4g", 0.246, 0.1271, 0.5969], ["O", "4g", 0.2849, 0.3942, 0.0611]], "relaxed_in": "vdW-DF2", "starting_structure": "a measured one from the Crystallography Open Database"}, "values": {"longitudinal_sound_speed_of_a_polycrystal_in_km/s": 4.85, "shear_sound_speed_of_a_polycrystal_in_km/s": 2.26, "Debye_mean_of_the_sound_speeds_in_km/s": 2.49, "highest_sound_speed_in_any_direction_in_km/s": 5.85, "lowest_sound_speed_in_any_direction_in_km/s": 1.21, "acoustic_impedance_of_a_polycrystal_in_MRayl": 35.2, "Debye_temperature_from_the_elastic_constants_in_K": 324, "least_lattice_thermal_conductivity_at_300_K_by_Cahill's_model_in_W/(m_K)": 0.9, "lattice_thermal_conductivity_at_300_K_by_Slack's_formula_in_W/(m_K)": 1.5}, "notes_on_the_results": {"notes": ["Sound, from the elastic constants by VASP's vdW-DF2: in a polycrystal 4.85 km/s lengthwise and 2.26 in shear, from a bulk modulus of 122 GPa, a shear modulus of 37.1 GPa and a density of 7.26 g/cm³. Its acoustic impedance is 35.2 MRayl.", "The three waves' speeds in km/s are 5.19, 2.78 and 1.21 along a; 4.60, 2.64 and 1.21 along b; 5.85, 2.79 and 2.64 along c. Over all directions they range from 1.21 to 5.85.", "Debye temperature: 324 K, from a mean speed of 2.49 km/s, which is over the single crystal's directions and weights the slowest waves most.", "Cahill's model gives 0.90 W/(m K) at 300 K for the conductivity that its lattice would have as a glass, which is roughly the least that it could have.", "Slack's formula gives 1.5 W/(m K) at 300 K, for 12 atoms in the primitive cell and a Grüneisen parameter of 2.23, which is only guessed from Poisson's ratio, 0.36. No scattering of phonons was calculated."]}, "run_times": {"this_calculation": ["The learned potential PET-OMat, finite-difference Hessian to precondition DFT's relaxation, 9 runs (12 atoms): 10 to 13 s each on 4 vCPUs (AMD EPYC), summing to 1.8 min.", "VASP, vdW-DF2 relaxation in a fixed cell for the elastic constants, 9 runs (12 atoms, 120 k-points): from 85 s (1 step) to 12 min (5 steps) on 16 vCPUs, summing to 52 min.", "Together these used 14 vCPU-hours."]}}